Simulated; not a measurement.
{"formula": "Pd5PbSi", "space_group": "P4/mmm", "property": "relaxed structure and formation energy", "method": {"name": "r²SCAN", "program": "our DFT code", "known_error": "On alloys and other crystals with few anions or none in our tests, it missed measured formation enthalpies by 0.05 eV per atom and volumes by 1.5% on average. Its competing phases and elements may have used any of our builds. Put on one zero, their energies agreed within 0.13 meV per atom in nine of ten, but about one magnetic run in fifty ended in another state."}, "notes": ["A learned potential took the relaxation's first steps, and DFT finished it. No distortion of lower symmetry was looked for, except any that an order of spins or orbitals brings, so the crystal may be unstable against one.", "The values with spin–orbit coupling rest on a further run, with no atom moved. All the others leave it out. In our tests on six compounds, our DFT code and VASP differed by 0.01 eV per atom on average in the coupling's effect on the formation energy.", "The hull is built from a list of measured and predicted phases of these elements, in the same method. Most of those were relaxed by a learned potential and then loosely by DFT, which in a few left the potential's cell as it was.", "In our tests the cohesive energies of 22 transition metals missed by 0.4 eV per atom on average, and a compound carries its elements' errors in proportion.", "Without spin–orbit coupling, which lowers free atoms of Tl, Pb, Bi and Po, the cohesive energy is too high.", "The states at the Fermi level are averaged over about 0.1 eV.", "A label such as Pd1 counts that element's sites, in the structure's order.", "The formation energy is relative to fcc Pd (ferromagnetic in r²SCAN, unlike the real metal; the moments lower that metal by about 10 meV per Pd atom), fcc Pb and diamond Si.", "Our list of phases has no other structure of this formula, so none was compared."], "values": {"formation_energy_eV_per_atom": -0.501, "energy_above_hull_meV_per_atom": 0, "cohesive_energy_eV_per_atom": 4.5, "band_gap_eV": 0.0, "states_at_fermi_level_per_eV_per_atom": 0.15, "unenhanced_sommerfeld_coefficient_mJ_per_K2_per_mol_of_atoms": 0.34, "density_g_per_cm3": 11.27, "volume_Å3_per_atom": 16.16, "magnetic_order": "none", "formation_energy_with_spin_orbit_eV_per_atom": -0.485, "band_gap_with_spin_orbit_eV": 0.0, "states_at_fermi_level_with_spin_orbit_per_eV_per_atom": 0.15, "dimensions_of_bonding": 3, "is_polar": false, "nearest_neighbours_Å": {"Pd–Si": 2.44, "Pd–Pb": 2.83}, "neighbours": {"Pd1": "4 Pb at 2.83 Å and 8 Pd at 2.93 Å [cuboctahedron]", "Pd2": "2 Si at 2.44 Å (110° apart), 7 Pd (1 at 2.81, 4 at 2.83 and 2 at 2.93 Å) and 2 Pb at 2.93 Å", "Pb": "12 Pd (4 at 2.83 and 8 at 2.93 Å) [cuboctahedron]", "Si": "8 Pd at 2.44 Å [cube]"}, "shortest_distances_of_other_pairs_Å": {"Pb–Pb": 4.0, "Si–Si": 4.0}, "lowest_mixture_of_other_formulas": [{"formula": "Pd3Si", "space_group": "Pnma", "share_of_atoms": 0.571, "formation_energy_eV_per_atom": -0.608, "structure_is_from": "the Materials Project"}, {"formula": "Pd3Pb", "space_group": "Pm-3m", "share_of_atoms": 0.286, "formation_energy_eV_per_atom": -0.317, "structure_is_from": "the Materials Project"}, {"formula": "PdPb", "space_group": "Pnma", "share_of_atoms": 0.143, "formation_energy_eV_per_atom": -0.289, "structure_is_by_analogy": true}], "energy_above_that_mixture_meV_per_atom": -22}, "structure": {"cell": {"a": 3.996, "c": 7.082}, "sites": [["Pd", "1a", 0, 0, 0], ["Pd", "4i", 0, 0.5, 0.3017], ["Pb", "1c", 0.5, 0.5, 0], ["Si", "1b", 0, 0, 0.5]], "relaxed_in": "r²SCAN", "before_relaxation": {"source": "a calculated one, made by putting other elements into a structure from the Materials Project or the Crystallography Open Database and relaxing it with the learned potential PET-OMat", "space_group": "P4/mmm", "cell": {"a": 4.037, "c": 7.131}, "sites": [["Pd", "1a", 0, 0, 0], ["Pd", "4i", 0, 0.5, 0.3015], ["Pb", "1c", 0.5, 0.5, 0], ["Si", "1b", 0, 0, 0.5]]}}, "notes_on_the_results": {"notes": ["The relaxed crystal is itself among the listed phases, one built by analogy with a form of Pt₅PbSi.", "No lower state came from starting with parallel spins."]}, "run_times": {"relaxation_and_ground_state": ["The learned potential PET-MAD, first guess at the structure, which DFT may not use (7 atoms): 13 s on 4 vCPUs (Intel Xeon).", "Our DFT code, r²SCAN single point, 5 runs (7 atoms): from 4 s (294 k-points, light settings) to 16 s (294 k-points, spin-polarised, light settings) on 4 vCPUs, summing to 45 s.", "Our DFT code, r²SCAN relaxation, 2 runs (7 atoms): 8 s (384 k-points, 5 steps) and 15 s (810 k-points, 4 steps) on 4 vCPUs (Intel Xeon 6975P-C).", "Our DFT code, r²SCAN single point with band energies (7 atoms, 384 k-points, bands at 175 k-points): 24 s on 4 vCPUs (Intel Xeon Platinum 8488C).", "Our DFT code, r²SCAN single point with density of states (7 atoms, 216 k-points, 1,728-point k-mesh for the density of states): 12 s on 4 vCPUs (Intel Xeon 6975P-C).", "Our DFT code, r²SCAN+SOC single point with density of states (7 atoms, 216 k-points, 1,728-point k-mesh for the density of states): 11 s on 16 vCPUs (AMD EPYC).", "Together these used 11 vCPU-minutes."]}}